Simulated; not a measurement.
{"formula": "TaGeSb", "space_group": "P4/nmm", "property": "relaxed structure and formation energy", "method": {"name": "r²SCAN", "program": "dft", "known_error": "On compounds other than oxides and halides in our tests, it missed measured formation enthalpies by 0.06 eV per atom and volumes by 1.6% on average. Its competing phases and elements may have used any of our builds. Put on one zero, their energies agreed within 0.13 meV per atom in nine of ten, but about one magnetic run in fifty ended in another state."}, "notes": ["A learned potential took the relaxation's first steps, and DFT finished it. No distortion of lower symmetry was looked for, except any that an order of spins or orbitals brings, so the crystal may be unstable against one.", "The values with spin–orbit coupling rest on a further run, with no atom moved. All the others leave it out.", "The hull is built from a list of measured and predicted phases of these elements, in the same method. Most of those were relaxed by a learned potential and then loosely by DFT, which in a few left the potential's cell as it was.", "In our tests the cohesive energies of 22 transition metals missed by 0.4 eV per atom on average, and a compound carries its elements' errors in proportion.", "The states at the Fermi level are averaged over about 0.1 eV.", "The formation energy is relative to bcc Ta, diamond Ge and rhombohedral Sb.", "Our list of phases has no other structure of this formula, so none was compared."], "structure": {"origin_choice": 2, "cell": {"a": 3.743, "c": 8.164}, "sites": [["Ta", "2c", 0.25, 0.25, 0.2458], ["Ge", "2a", 0.75, 0.25, 0], ["Sb", "2c", 0.25, 0.25, 0.6138]], "relaxed_in": "r²SCAN", "before_relaxation": {"source": "a calculated one from the Alexandria database", "space_group": "P4/nmm", "origin_choice": 2, "cell": {"a": 3.768, "c": 8.217}, "sites": [["Ta", "2c", 0.25, 0.25, 0.2463], ["Ge", "2a", 0.75, 0.25, 0], ["Sb", "2c", 0.25, 0.25, 0.6138]]}}, "values": {"formation_energy_eV_per_atom": -0.207, "energy_above_hull_meV_per_atom": 16, "cohesive_energy_eV_per_atom": 5.0, "band_gap_eV": 0.0, "states_at_fermi_level_per_eV_per_atom": 0.29, "unenhanced_sommerfeld_coefficient_mJ_per_K2_per_mol_of_atoms": 0.67, "density_g_per_cm3": 10.9, "volume_Å3_per_atom": 19.06, "magnetic_order": "none", "formation_energy_with_spin_orbit_eV_per_atom": -0.204, "band_gap_with_spin_orbit_eV": 0.0, "states_at_fermi_level_with_spin_orbit_per_eV_per_atom": 0.27, "dimensions_of_bonding": 3, "is_polar": false, "nearest_neighbours_Å": {"Ge–Ge": 2.65, "Ta–Ge": 2.74, "Ta–Sb": 2.88}, "neighbours": {"Ta": "4 Ge at 2.74 Å and 5 Sb (4 at 2.88 and 1 at 3.00 Å)", "Ge": "4 Ge at 2.65 Å and 4 Ta at 2.74 Å", "Sb": "5 Ta (4 at 2.88 and 1 at 3.00 Å) and 4 Sb at 3.23 Å"}, "shortest_distances_of_other_pairs_Å": {"Ge–Sb": 3.67, "Ta–Ta": 3.74}, "lowest_mixture_of_other_formulas": [{"formula": "Ta5Ge3", "space_group": "I4/mcm", "share_of_atoms": 0.533, "formation_energy_eV_per_atom": -0.418, "structure_is_from": "our own calculations"}, {"formula": "Sb", "share_of_atoms": 0.333}, {"formula": "Ge", "share_of_atoms": 0.133}], "energy_above_that_mixture_meV_per_atom": 16}, "notes_on_the_results": {"notes": ["The relaxed crystal is itself among the listed phases, one built by analogy with a form of NbGeSb.", "No lower state came from starting with parallel spins.", "Its electrons could fill whole bands, but these overlap the next by at least 0.77 eV."]}, "run_times": {"relaxation_and_ground_state": ["The learned potential PET-MAD, first guess at the structure, which DFT may not use (6 atoms): 10 s on 4 vCPUs (Intel Xeon).", "r²SCAN single point, 5 runs (6 atoms): from 7 s (72 k-points, spin-polarised) to 12 s (768 k-points) on 4 vCPUs (Intel Xeon), summing to 45 s.", "r²SCAN relaxation (6 atoms, 294 k-points, 6 steps): 15 s on 4 vCPUs (Intel Xeon).", "r²SCAN single point with band energies, 3 runs (6 atoms, 384 k-points): from 9 s (bands at 20 k-points) to 13 s (bands at 198 k-points) on 4 vCPUs (Intel Xeon), summing to 31 s.", "r²SCAN single point with band energies (6 atoms, 384 k-points, bands at 569 k-points): 6 s on 16 vCPUs (Intel Xeon).", "r²SCAN single point with density of states (6 atoms, 216 k-points, 1,728-point k-mesh for the density of states): 17 s on 4 vCPUs (Intel Xeon).", "r²SCAN+SOC single point with density of states (6 atoms, 216 k-points, 1,728-point k-mesh for the density of states): 17 s on 16 vCPUs (AMD EPYC).", "Together these used 14 vCPU-minutes."]}}